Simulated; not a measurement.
{"material": "amorphous SiO₂/largely crystalline HfO₂ with an oxide layer of 50% Ca and 50% Sm", "family": "dipole layers between amorphous silica and largely crystalline hafnia", "design": {"dopant": "Sm", "codopant": "Ca", "share": 50}, "added_cations_1e14_per_cm2": {"Ca": 3.63, "Sm": 3.63}, "method": "Learned potentials made this structure. NEP89 quenched the two films, and PET-MAD relaxed them, and then, with every mass set to 25 u, melted the middle of the stack at 5000 K, held it at 3200 K for 4.5 ps, cooled it to 1400 K in 9 ps and then to 100 K, and relaxed it. r²SCAN in our DFT code at 500 eV (PAW, Γ point, dipole correction) then relaxed it for up to 12 steps, towards 0.12 eV/Å. Atoms tagged 0 stayed where the potentials put them, and those tagged 2 moved as one body. The undoped stacks' and crystalline oxides' values were calculated beforehand in our DFT code, with the same PAW files. A threshold shift is the vacuum step of a blank, which is the same stack with a layer of HfO₂, less this stack's. The learned potential is poor for open 4f shells, so it melted Y in place of Sm, and only the DFT relaxation tells the two apart. There Sm is trivalent, with its 4f electrons held in the core, so their levels are left out of the gap.", "check_against_measurements": "This method missed its check: for six elements, differences between mean shifts were 0.32 V off, where 0.25 was allowed and predicting no change gives 0.44. That supports a large change's direction, and not its size. The other quantities are unchecked. No measured shift was compared for Ca. No measured shift was compared for Sm.", "limits": "There is no silicon channel, gate metal or fixed charge, and the layer was put at the interface by hand. The potentials have no explicit long-range electrostatics. PET-MAD's energies favour large dipoles more than r²SCAN's do, so it probably exaggerates differences between layers. The slab's free faces can set its gap. The melt's height is fixed by an assumed volume for each oxide, which the added thickness mostly repeats.", "note": "This is one small glass. Its step scatters from glass to glass by 0.6 to 1.2 V, depending on the layer, so only the mean of many is a prediction. A state's shares are as our DFT code divides it among the atoms, and another division would give other shares.", "caution": "Some of these results are doubtful; see the notes after them.", "zero_of_the_shifts": "The blank only adds HfO₂ to HfO₂, which should shift nothing, yet its vacuum step lies 0.26 ± 0.05 V from that of the stack with no layer, for an unknown cause. So the zero of these shifts is unsure by about that much, and those from the blank were mostly more negative than the measured ones.", "threshold_shift_of_all_cells_V": {"mean": -0.645, "standard_error": 0.078, "cells": 128, "mean_from_the_stack_with_no_layer": -0.38}, "r2SCAN": {"vacuum_step_hafnia_less_silica_eV": -0.166, "slab_gap_eV": 3.951, "highest_filled_state_shares": {"O": 0.95, "Si": 0.0, "Hf": 0.05, "Ca": 0.0, "Sm": 0.0}, "lowest_empty_state_shares": {"O": 0.43, "Si": 0.0, "Hf": 0.56, "Ca": 0.0, "Sm": 0.0}, "threshold_shift_V": -0.832, "largest_force_left_eV_per_angstrom": 1.612, "dopants": {"Ca": {"effective_coordination_number": 5.09, "oxygen_bond_angstrom": 2.355, "share_of_its_oxygens_on_Si": 0.44, "share_of_its_oxygens_on_Hf": 0.78}, "Sm": {"effective_coordination_number": 5.72, "oxygen_bond_angstrom": 2.353, "share_of_its_oxygens_on_Si": 0.77, "share_of_its_oxygens_on_Hf": 0.45}}, "Si_O_Si_bridges": 38, "oxygens_on_one_Si": 20, "O_O_bonds": 0}, "structure_from_the_learned_potentials": {"cell_angstrom": [10.5, 10.5, 29.0], "elements": "O O Si Si Si Si O Si O O O Si O O O O O O O O Si Si Si Si O O O O O O O Si O O O O O O Si O Si O O O Si Si Si Si O O Si Si Si O O O Si O O O O O O Si Si Si O O O O O O Hf O O O Hf O Hf O O Hf Hf O Hf O O O O Hf O Hf Hf O O O O O O O O O O O O O O O O Hf O O Hf Hf O Hf O O O O Hf Hf Hf O Hf Hf Hf Hf O O O O O O Hf O O O O Hf Hf O O Hf Ca O O Sm Ca O O Sm Ca O Sm O O O O Sm O Ca", "tags": "010000111110011101010010010000100010011011011011111011111011000100110000112111222221222122211122112221212111111212222112121212211211222112112121111111111111111111", "positions_angstrom": [[1.488, 1.186, 6.912], [4.55, 9.717, 10.33], [5.208, 3.607, 6.256], [2.001, 6.512, 8.477], [0.108, 1.765, 7.606], [2.524, 10.424, 6.686], [0.862, 10.346, 18.095], [7.755, 10.425, 15.912], [3.349, 1.437, 9.708], [5.852, 1.827, 11.717], [7.917, 1.48, 13.204], [10.142, 4.735, 7.906], [2.964, 9.984, 8.204], [10.078, 9.653, 10.234], [4.185, 7.599, 11.691], [0.109, 9.995, 12.934], [0.076, 7.246, 5.112], [6.633, 3.305, 16.151], [6.92, 10.474, 6.124], [6.926, 7.015, 12.748], [5.449, 0.636, 6.458], [6.545, 5.991, 6.397], [3.646, 6.215, 10.969], [3.738, 6.014, 6.121], [5.057, 3.62, 7.872], [6.69, 3.895, 9.866], [7.717, 6.801, 5.641], [5.443, 2.107, 5.779], [2.614, 6.814, 5.288], [1.752, 9.341, 5.754], [2.422, 6.742, 10.024], [5.653, 4.68, 8.935], [9.348, 0.839, 7.097], [1.266, 7.563, 7.48], [7.941, 8.103, 10.498], [9.539, 5.99, 7.085], [3.376, 6.123, 7.706], [1.16, 1.066, 11.365], [2.239, 9.645, 17.682], [9.103, 8.836, 6.227], [7.428, 1.563, 11.638], [10.031, 4.053, 13.849], [10.342, 3.314, 7.126], [9.542, 6.503, 15.236], [8.2, 4.176, 10.373], [9.23, 7.217, 6.041], [1.874, 2.004, 10.212], [8.183, 7.101, 11.746], [4.641, 5.354, 9.998], [9.148, 4.373, 9.112], [3.473, 3.495, 15.488], [4.172, 0.146, 9.083], [3.654, 9.16, 11.591], [8.299, 5.491, 11.29], [2.247, 9.23, 16.07], [2.055, 9.149, 11.224], [0.671, 9.992, 11.435], [7.96, 9.428, 8.321], [0.624, 1.944, 9.138], [7.779, 0.293, 10.678], [6.523, 4.466, 5.83], [3.907, 4.44, 5.693], [3.986, 0.092, 5.938], [8.455, 9.522, 9.914], [1.427, 7.761, 5.864], [8.323, 10.082, 6.895], [3.643, 5.312, 12.312], [4.174, 4.999, 15.343], [5.176, 6.732, 5.93], [1.083, 5.178, 8.517], [6.45, 5.825, 8.048], [5.37, 0.556, 8.078], [6.598, 3.287, 19.986], [2.129, 2.474, 19.354], [7.475, 4.202, 22.066], [8.662, 9.289, 15.221], [6.454, 2.317, 14.463], [9.263, 5.272, 20.247], [7.476, 7.983, 23.444], [0.48, 6.736, 21.863], [3.975, 4.208, 22.075], [5.726, 5.318, 22.349], [3.973, 7.986, 23.45], [6.651, 6.04, 15.424], [5.726, 0.074, 22.357], [0.475, 4.207, 22.075], [9.225, 1.437, 23.837], [3.7, 3.212, 17.058], [2.224, 1.442, 23.845], [3.975, 2.738, 23.468], [5.725, 1.439, 23.835], [2.819, 4.225, 18.653], [7.58, 6.55, 19.616], [9.922, 2.387, 18.654], [2.225, 9.134, 23.881], [2.225, 3.886, 23.888], [6.126, 3.983, 13.411], [6.516, 6.662, 17.934], [9.222, 3.882, 23.886], [0.478, 9.461, 22.065], [3.968, 1.489, 21.882], [7.509, 9.856, 17.436], [2.224, 6.692, 23.828], [2.276, 0.107, 20.307], [7.474, 1.484, 21.88], [4.713, 3.074, 19.518], [9.469, 4.195, 16.578], [5.944, 5.35, 20.293], [1.614, 6.627, 15.139], [2.974, 7.084, 16.436], [7.253, 1.764, 18.874], [3.963, 6.737, 21.864], [7.391, 10.211, 19.415], [0.477, 7.984, 23.45], [5.727, 9.13, 23.876], [2.225, 0.08, 22.362], [7.475, 9.457, 22.058], [2.549, 8.114, 18.273], [3.908, 9.886, 12.991], [3.973, 9.461, 22.065], [0.333, 6.174, 19.463], [0.475, 2.737, 23.469], [3.814, 1.19, 19.632], [9.226, 6.687, 23.817], [0.471, 1.098, 19.627], [9.225, 5.318, 22.349], [2.225, 5.324, 22.354], [5.819, 5.085, 16.896], [5.574, 0.271, 20.212], [5.728, 3.884, 23.887], [7.309, 4.298, 18.441], [4.269, 2.333, 14.526], [5.723, 6.69, 23.815], [0.477, 1.489, 21.882], [7.475, 2.735, 23.465], [2.223, 5.471, 20.19], [9.226, 0.058, 20.205], [9.224, 9.127, 23.875], [3.579, 0.095, 17.876], [8.455, 2.808, 17.404], [9.227, 0.074, 22.358], [4.001, 5.826, 17.829], [7.473, 6.731, 21.861], [0.349, 4.908, 15.401], [4.412, 7.303, 19.655], [9.534, 7.369, 12.548], [8.498, 2.785, 11.175], [5.158, 6.339, 13.765], [8.111, 7.511, 16.596], [8.418, 1.414, 15.882], [1.225, 5.269, 17.834], [4.228, 3.18, 12.134], [8.175, 5.269, 13.863], [9.36, 7.264, 18.668], [10.418, 8.226, 14.285], [2.313, 3.298, 11.018], [1.933, 3.555, 15.075], [4.408, 7.873, 15.322], [6.735, 8.347, 19.783], [4.144, 10.051, 15.082], [6.246, 0.245, 15.242], [10.209, 2.002, 13.146]]}, "structure_after_r2SCAN": {"cell_angstrom": [10.5, 10.5, 29.0], "elements": "O O Si Si Si Si O Si O O O Si O O O O O O O O Si Si Si Si O O O O O O O Si O O O O O O Si O Si O O O Si Si Si Si O O Si Si Si O O O Si O O O O O O Si Si Si O O O O O O Hf O O O Hf O Hf O O Hf Hf O Hf O O O O Hf O Hf Hf O O O O O O O O O O O O O O O O Hf O O Hf Hf O Hf O O O O Hf Hf Hf O Hf Hf Hf Hf O O O O O O Hf O O O O Hf Hf O O Hf Ca O O Sm Ca O O Sm Ca O Sm O O O O Sm O Ca", "tags": "010000111110011101010010010000100010011011011011111011111011000100110000112111222221222122211122112221212111111212222112121212211211222112112121111111111111111111", "positions_angstrom": [[1.488, 1.186, 6.912], [4.623, 9.635, 10.238], [5.208, 3.607, 6.256], [2.001, 6.512, 8.477], [0.108, 1.765, 7.606], [2.524, 10.424, 6.686], [0.754, 9.745, 17.77], [7.889, 10.086, 15.69], [3.384, 1.425, 9.796], [6.033, 1.542, 11.826], [8.123, 1.288, 13.087], [10.142, 4.735, 7.906], [2.964, 9.984, 8.204], [10.204, 9.523, 10.169], [4.303, 7.504, 11.529], [0.207, 9.774, 12.903], [0.076, 7.246, 5.112], [6.915, 2.974, 15.632], [6.92, 10.474, 6.124], [7.234, 6.841, 12.601], [5.449, 0.636, 6.458], [6.545, 5.991, 6.397], [3.562, 6.169, 10.936], [3.738, 6.014, 6.121], [5.057, 3.62, 7.872], [6.588, 3.869, 9.952], [7.717, 6.801, 5.641], [5.443, 2.107, 5.779], [2.614, 6.814, 5.288], [1.752, 9.341, 5.754], [2.376, 6.76, 10.013], [5.653, 4.68, 8.935], [9.348, 0.839, 7.097], [1.266, 7.563, 7.48], [8.257, 7.737, 10.289], [9.539, 5.99, 7.085], [3.376, 6.123, 7.706], [1.196, 0.964, 11.372], [2.132, 9.08, 17.289], [9.103, 8.836, 6.227], [7.608, 1.25, 11.547], [9.742, 3.32, 14.411], [10.342, 3.314, 7.126], [9.554, 6.069, 15.097], [8.197, 3.934, 10.287], [9.23, 7.217, 6.041], [1.798, 1.961, 10.235], [8.502, 6.807, 11.618], [4.526, 5.194, 9.986], [9.014, 4.309, 8.971], [3.455, 3.175, 15.198], [4.172, 0.146, 9.083], [3.774, 9.072, 11.521], [8.518, 5.14, 11.298], [2.106, 8.813, 15.67], [2.174, 9.097, 11.203], [0.757, 9.89, 11.411], [7.96, 9.428, 8.321], [0.582, 1.867, 9.14], [7.821, -0.133, 10.766], [6.523, 4.466, 5.83], [3.907, 4.44, 5.693], [3.986, 0.092, 5.938], [8.593, 9.27, 9.867], [1.427, 7.761, 5.864], [8.323, 10.082, 6.895], [3.505, 5.268, 12.249], [4.075, 4.745, 15.13], [5.176, 6.732, 5.93], [1.083, 5.178, 8.517], [6.45, 5.825, 8.048], [5.37, 0.556, 8.078], [6.502, 2.68, 19.732], [2.066, 1.813, 18.933], [7.281, 3.495, 21.773], [8.69, 8.892, 14.977], [6.369, 2.056, 13.969], [8.927, 4.419, 19.964], [7.282, 7.276, 23.152], [0.286, 6.029, 21.571], [3.781, 3.501, 21.783], [5.532, 4.612, 22.057], [3.779, 7.279, 23.158], [6.697, 5.637, 15.198], [5.532, -0.632, 22.065], [0.281, 3.5, 21.783], [9.031, 0.73, 23.545], [4.003, 2.778, 16.714], [2.03, 0.735, 23.552], [3.781, 2.031, 23.176], [5.531, 0.732, 23.543], [2.984, 3.57, 18.418], [7.467, 5.952, 19.363], [9.848, 1.862, 18.536], [2.031, 8.427, 23.589], [2.031, 3.18, 23.596], [6.121, 3.88, 13.042], [6.504, 6.098, 17.663], [9.028, 3.175, 23.594], [0.284, 8.754, 21.773], [3.774, 0.782, 21.59], [7.464, 9.4, 17.14], [2.03, 5.985, 23.536], [2.121, -0.554, 20.015], [7.28, 0.777, 21.587], [4.612, 2.384, 19.32], [9.542, 4.186, 17.247], [5.797, 4.717, 20.002], [1.602, 6.105, 15.024], [3.086, 6.419, 16.209], [7.253, 1.227, 18.577], [3.769, 6.03, 21.572], [7.282, 9.666, 19.12], [0.283, 7.277, 23.157], [5.533, 8.423, 23.584], [2.031, -0.627, 22.07], [7.281, 8.75, 21.766], [2.572, 7.592, 17.874], [4.133, 9.723, 12.92], [3.78, 8.754, 21.773], [0.035, 5.006, 18.893], [0.281, 2.03, 23.177], [3.662, 0.529, 19.379], [9.032, 5.98, 23.524], [0.353, 0.456, 19.36], [9.031, 4.611, 22.056], [2.031, 4.617, 22.061], [5.833, 4.545, 16.575], [5.428, -0.379, 19.885], [5.534, 3.177, 23.595], [7.036, 3.658, 18.118], [4.247, 2.205, 14.109], [5.529, 5.983, 23.523], [0.283, 0.782, 21.59], [7.281, 2.028, 23.173], [1.941, 4.668, 19.864], [9.111, -0.58, 19.905], [9.03, 8.42, 23.582], [3.47, -0.44, 17.52], [8.476, 2.408, 17.228], [9.033, -0.633, 22.066], [4.076, 5.27, 17.709], [7.28, 6.024, 21.569], [0.29, 4.536, 15.613], [4.326, 6.801, 19.434], [9.914, 7.048, 12.296], [8.482, 2.44, 10.805], [5.311, 6.186, 13.513], [8.058, 7.093, 16.375], [8.845, 0.902, 15.837], [1.523, 4.583, 17.3], [4.353, 3.185, 11.573], [8.243, 4.848, 13.712], [9.322, 6.519, 18.461], [10.638, 7.859, 14.235], [2.175, 3.355, 10.852], [1.855, 3.063, 15.031], [4.461, 7.504, 15.263], [6.684, 7.779, 19.458], [4.262, 9.71, 15.108], [6.446, 0.083, 15.022], [10.358, 1.356, 13.961]]}, "notes_on_the_results": {"known_limit": "Where our DFT code holds a lanthanide's 4f shell in the core, it uses pslibrary's PAW files with an added f projector. That projector was set by agreement with VASP, so a repeat in VASP isn't wholly independent. "}, "run_times": ["melt and quench of 2 cells with the learned potential PET-MAD, 64 runs (162 atoms): 2,143 to 5,808 s each on 4 vCPUs (AMD EPYC, Intel Xeon).", "r²SCAN relaxation in our DFT code, 128 runs (162 atoms): 126 to 911 s each on 16 vCPUs (AMD EPYC, Intel Xeon).", "HSE06 single point in our DFT code, 4 runs (162 atoms): 661 to 1,191 s each on 16 vCPUs (AMD EPYC, Intel Xeon)."]}